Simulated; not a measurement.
{"material": "amorphous Sc₂Si₂O₇ on Ge", "family": "amorphous insulators on silicon, germanium and other cubic channels", "design": {"channel": "Ge", "host": "Sc", "guest": "Si", "share": 0.5, "nitrogen": 0}, "what": "one periodic stack of amorphous Sc₂Si₂O₇ and Ge(001), with two interfaces", "formula": "Sc24Ge88O100Si24", "method": "A stack is periodic, with two abrupt interfaces on Ge(001), and has no native oxide, interlayer, hydrogen or fixed charge. The insulator has just enough extra anions to take the electrons of the faces' cut bonds. The insulator was melted and quenched between the faces by the learned potential PET-MAD, with every mass set to 25 u, under restraints that keep the channel whole, its back bonds free of anions, the anions apart and the film unpolarised. Then r²SCAN relaxed it for up to about eight steps at one k-point, with the channel's inner planes held, and lined up the two sides by the potentials at their atoms. The insulator's edges are medians over 6 cells of the glass alone, which PET-MAD quenched and r²SCAN relaxed. They are from PBE0 with 1/ε∞ of exact exchange, in one snapshot of PET-MAD's zero-point and 300 K vibrations. The channel's edges are HSE06's at r²SCAN's lattice, with the valence edge raised as spin–orbit coupling raises r²SCAN's. The code is our DFT code, but for the channel's lattice and spin–orbit shift and the glass's ε∞, which are VASP's.", "check_against_measurements": {"summary": "This method failed its check, against internal photoemission from one group on 12 channels and photoemission from seven groups on silicon. Between channels, a change in the insulator's conduction edge over the channel's valence edge was 0.68 eV off (root mean square), where 0.5 was allowed and predicting no change gives 0.70. A change of insulator was 0.69 eV off for electrons, against 0.64, and 0.87 for holes, against 0.92. Without silica, both were about twice as far off as predicting no change. Against internal photoemission, the conduction edges of insulators other than silica lay 0.5 eV too low on silicon, on average, and 0.5 eV too high on germanium. Barriers for holes were 0.7 eV too high on average, and Al₂O₃'s and HfO₂'s on silicon 0.9 to 2.3 eV too high. Nine of the alloy channels weren't compared, SiGe among them. The channel's gap, which the barrier for electrons subtracts, is unchecked, as are the density, the permittivity and the bonds.", "properties": {}}, "caveats": ["The potential feels no long-range field, and it sets where the ions near the interface end up, and so the interface's dipole. Melting eight pairs again in r²SCAN moved their mean barriers by up to 0.7 eV, and the standard errors leave that out.", "A stack has a gap if r²SCAN gives it over 0.3 eV at its one k-point. The others are averaged in, and the mean is unsound if they are the majority.", "By our own rule, a cell is partly crystallised if its cations' strongest Bragg peak is over half a perfect crystal's. Glassy ones have 0.15 to 0.4 of it, and some lie between.", "The hybrid's gaps of these glasses can miss those of real films by about 2 eV either way. Silica's is 9.9 eV against a measured 8.9 (Afanas'ev and Stesmans, 2000)."], "this_stack": {"electron_barrier_ev": 2.746, "hole_barrier_ev": 4.096, "r2scan_gap_at_one_k_point_ev": 0.765}, "mean_of_all_stacks": {"electron_barrier_ev": 3.329, "hole_barrier_ev": 3.513, "percent_with_a_gap": 80.0}, "partly_crystallised": false, "strongest_bragg_peak_of_the_cations": 0.144, "mean_atom_of_the_channel_faces": {"bonds_to_insulator_anions": 2.062, "bonds_to_insulator_cations": 0.0, "bonds_along_the_face": 0.0, "share_with_under_four_bonds": 0.0}, "largest_force_left_ev_angstrom": 0.088, "quench_ps": 13.8, "structure_from_learned_potential": {"lattice_angstrom": [[11.361, 0.0, 0.0], [0.0, 11.361, 0.0], [0.0, 0.0, 32.193]], "sites_fractional": [["Ge", 0.0066, 0.0121, 0.4379], ["Ge", 0.1765, 0.243, 0.4565], ["Ge", 0.9845, 0.4944, 0.4295], ["Ge", 0.2905, 0.7854, 0.4447], ["Ge", 0.4663, 0.0176, 0.4366], ["Ge", 0.7939, 0.2714, 0.4381], ["Ge", 0.5378, 0.5176, 0.4493], ["Ge", 0.7371, 0.7399, 0.4529], ["Ge", 0.1301, 0.3712, 0.396], ["Ge", 0.3464, 0.1493, 0.3948], ["Ge", 0.1293, 0.8713, 0.3996], ["Ge", 0.3942, 0.6315, 0.4031], ["Ge", 0.6302, 0.3742, 0.4005], ["Ge", 0.8872, 0.1301, 0.3915], ["Ge", 0.6229, 0.8879, 0.4041], ["Ge", 0.8623, 0.6384, 0.3963], ["Ge", 0.0073, 0.2554, 0.3498], ["Ge", 0.2488, 0.9988, 0.3528], ["Ge", 0.0018, 0.7521, 0.3542], ["Ge", 0.2618, 0.5059, 0.3568], ["Ge", 0.5003, 0.2499, 0.3546], ["Ge", 0.7511, 0.0004, 0.3548], ["Ge", 0.5084, 0.7559, 0.3554], ["Ge", 0.7462, 0.5006, 0.3536], ["Ge", 0.125, 0.125, 0.3088], ["Ge", 0.375, 0.375, 0.3088], ["Ge", 0.125, 0.625, 0.3088], ["Ge", 0.375, 0.875, 0.3088], ["Ge", 0.625, 0.125, 0.3088], ["Ge", 0.875, 0.375, 0.3088], ["Ge", 0.625, 0.625, 0.3088], ["Ge", 0.875, 0.875, 0.3088], ["Ge", 0.0, 0.0, 0.2647], ["Ge", 0.25, 0.25, 0.2647], ["Ge", 0.0, 0.5, 0.2647], ["Ge", 0.25, 0.75, 0.2647], ["Ge", 0.5, 0.0, 0.2647], ["Ge", 0.75, 0.25, 0.2647], ["Ge", 0.5, 0.5, 0.2647], ["Ge", 0.75, 0.75, 0.2647], ["Ge", 0.125, 0.375, 0.2206], ["Ge", 0.375, 0.125, 0.2206], ["Ge", 0.125, 0.875, 0.2206], ["Ge", 0.375, 0.625, 0.2206], ["Ge", 0.625, 0.375, 0.2206], ["Ge", 0.875, 0.125, 0.2206], ["Ge", 0.625, 0.875, 0.2206], ["Ge", 0.875, 0.625, 0.2206], ["Ge", 0.0, 0.25, 0.1764], ["Ge", 0.25, 0.0, 0.1764], ["Ge", 0.0, 0.75, 0.1764], ["Ge", 0.25, 0.5, 0.1764], ["Ge", 0.5, 0.25, 0.1764], ["Ge", 0.75, 0.0, 0.1764], ["Ge", 0.5, 0.75, 0.1764], ["Ge", 0.75, 0.5, 0.1764], ["Ge", 0.125, 0.125, 0.1323], ["Ge", 0.375, 0.375, 0.1323], ["Ge", 0.125, 0.625, 0.1323], ["Ge", 0.375, 0.875, 0.1323], ["Ge", 0.625, 0.125, 0.1323], ["Ge", 0.875, 0.375, 0.1323], ["Ge", 0.625, 0.625, 0.1323], ["Ge", 0.875, 0.875, 0.1323], ["Ge", 0.001, 0.0018, 0.0859], ["Ge", 0.253, 0.2477, 0.0858], ["Ge", 0.0058, 0.4936, 0.0893], ["Ge", 0.249, 0.748, 0.0889], ["Ge", 0.5032, 0.0005, 0.0901], ["Ge", 0.7532, 0.2501, 0.0853], ["Ge", 0.504, 0.4974, 0.0856], ["Ge", 0.7525, 0.7475, 0.0869], ["Ge", 0.1284, 0.375, 0.0419], ["Ge", 0.3838, 0.1192, 0.0444], ["Ge", 0.1335, 0.8779, 0.0446], ["Ge", 0.3696, 0.6208, 0.0445], ["Ge", 0.6346, 0.3791, 0.0386], ["Ge", 0.8798, 0.1253, 0.039], ["Ge", 0.6296, 0.8829, 0.0457], ["Ge", 0.8857, 0.6193, 0.0463], ["Ge", 0.9962, 0.2657, 0.9947], ["Ge", 0.2831, 0.9735, 0.0004], ["Ge", 0.0197, 0.7371, 0.0046], ["Ge", 0.2267, 0.5221, 0.9965], ["Ge", 0.517, 0.2324, 0.9995], ["Ge", 0.7352, 0.0149, 0.9957], ["Ge", 0.4829, 0.7694, 0.0092], ["Ge", 0.7941, 0.4836, 0.9955], ["O", 0.935, 0.272, 0.7117], ["O", 0.0708, 0.8986, 0.7277], ["O", 0.8419, 0.7121, 0.5806], ["O", 0.5468, 0.5605, 0.697], ["Si", 0.1541, 0.1365, 0.7629], ["Sc", 0.4047, 0.3237, 0.5209], ["O", 0.4919, 0.6599, 0.7683], ["O", 0.5069, 0.9707, 0.7482], ["O", 0.0902, 0.6668, 0.6315], ["O", 0.1549, 0.5721, 0.5406], ["O", 0.265, 0.3316, 0.5578], ["Si", 0.5393, 0.1043, 0.5273], ["O", 0.8878, 0.821, 0.6831], ["Sc", 0.7982, 0.0518, 0.5202], ["O", 0.7099, 0.3515, 0.8094], ["O", 0.0055, 0.7422, 0.5235], ["Sc", 0.9506, 0.7905, 0.8238], ["O", 0.9236, 0.5213, 0.5296], ["O", 0.2463, 0.4669, 0.9457], ["Sc", 0.1791, 0.117, 0.9075], ["Si", 0.9252, 0.892, 0.7248], ["O", 0.041, 0.7566, 0.8765], ["O", 0.6263, 0.7235, 0.9062], ["O", 0.271, 0.9531, 0.8843], ["O", 0.6818, 0.2687, 0.7349], ["O", 0.0908, 0.2772, 0.5037], ["Si", 0.1708, 0.5029, 0.9032], ["O", 0.4499, 0.2745, 0.954], ["Sc", 0.3004, 0.2488, 0.6778], ["Sc", 0.4258, 0.5774, 0.829], ["Si", 0.6282, 0.6169, 0.9397], ["Sc", 0.2649, 0.6157, 0.7482], ["O", 0.8089, 0.1847, 0.5652], ["O", 0.3823, 0.6205, 0.5534], ["O", 0.3968, 0.1284, 0.7101], ["Si", 0.6082, 0.3191, 0.7757], ["O", 0.0452, 0.1627, 0.8648], ["O", 0.7247, 0.5811, 0.7545], ["Si", 0.4334, 0.5014, 0.6737], ["O", 0.0643, 0.8923, 0.6168], ["Si", 0.0431, 0.2341, 0.683], ["Sc", 0.9753, 0.325, 0.9002], ["O", 0.2179, 0.7737, 0.572], ["O", 0.2156, 0.0488, 0.9608], ["O", 0.4842, 0.455, 0.4942], ["O", 0.6334, 0.1367, 0.9784], ["O", 0.5414, 0.4416, 0.7653], ["O", 0.8289, 0.2043, 0.8955], ["O", 0.1298, 0.3445, 0.6694], ["Si", 0.3879, 0.0344, 0.8714], ["O", 0.0285, 0.5163, 0.9133], ["O", 0.0134, 0.1407, 0.6471], ["O", 0.5816, 0.2386, 0.5433], ["Sc", 0.4797, 0.8353, 0.7945], ["Si", 0.0342, 0.6019, 0.5156], ["O", 0.6582, 0.6085, 0.473], ["Sc", 0.0115, 0.0473, 0.5979], ["Si", 0.6989, 0.277, 0.5728], ["Sc", 0.6653, 0.1002, 0.9135], ["O", 0.1588, 0.38, 0.875], ["O", 0.286, 0.7943, 0.7478], ["O", 0.924, 0.5688, 0.6761], ["Sc", 0.5047, 0.3542, 0.9033], ["Sc", 0.099, 0.5292, 0.6752], ["Si", 0.584, 0.5691, 0.7463], ["O", 0.3732, 0.7456, 0.8333], ["Sc", 0.7852, 0.5266, 0.8197], ["O", 0.9023, 0.9777, 0.476], ["O", 0.322, 0.1674, 0.8715], ["O", 0.579, 0.6737, 0.9821], ["O", 0.4393, 0.5382, 0.6255], ["O", 0.1339, 0.0926, 0.4557], ["Sc", 0.7411, 0.5818, 0.5408], ["Si", 0.1442, 0.2628, 0.5519], ["O", 0.4046, 0.1178, 0.5465], ["O", 0.2511, 0.2245, 0.7825], ["O", 0.1766, 0.118, 0.5676], ["O", 0.7678, 0.5749, 0.9493], ["O", 0.2932, 0.503, 0.7947], ["O", 0.5607, 0.501, 0.9264], ["Si", 0.3155, 0.0949, 0.5857], ["O", 0.1458, 0.1667, 0.7132], ["Sc", 0.6044, 0.2565, 0.6756], ["Sc", 0.2784, 0.3482, 0.8298], ["O", 0.9406, 0.7725, 0.9605], ["O", 0.0208, 0.2866, 0.5742], ["Si", 0.8861, 0.7994, 0.5429], ["O", 0.6066, 0.6094, 0.574], ["Sc", 0.8419, 0.1763, 0.7496], ["O", 0.3047, 0.5351, 0.6928], ["O", 0.6349, 0.0082, 0.5381], ["O", 0.1277, 0.819, 0.8049], ["Si", 0.767, 0.2775, 0.855], ["Si", 0.4776, 0.635, 0.5908], ["Sc", 0.9153, 0.7076, 0.6397], ["O", 0.7582, 0.9777, 0.9442], ["O", 0.8645, 0.0191, 0.7298], ["O", 0.2376, 0.6095, 0.8803], ["O", 0.2664, 0.8034, 0.6498], ["O", 0.7817, 0.7644, 0.5079], ["O", 0.8916, 0.3739, 0.9727], ["O", 0.3875, 0.8664, 0.9806], ["O", 0.6188, 0.5908, 0.8391], ["O", 0.4536, 0.9196, 0.6706], ["O", 0.6613, 0.2897, 0.6204], ["Si", 0.3862, 0.863, 0.6322], ["Si", 0.6655, 0.7178, 0.8577], ["O", 0.6242, 0.8233, 0.8287], ["O", 0.8942, 0.3879, 0.458], ["Si", 0.1757, 0.8733, 0.7612], ["O", 0.837, 0.1802, 0.8187], ["O", 0.2589, 0.7263, 0.4935], ["O", 0.3306, 0.1787, 0.6252], ["O", 0.3883, 0.8998, 0.4613], ["Sc", 0.906, 0.333, 0.527], ["O", 0.3185, 0.2635, 0.4747], ["O", 0.8957, 0.9367, 0.5581], ["O", 0.8473, 0.4003, 0.8621], ["O", 0.0611, 0.2333, 0.9459], ["O", 0.1313, 0.6411, 0.9843], ["O", 0.892, 0.7989, 0.7617], ["O", 0.3428, 0.962, 0.5991], ["O", 0.5079, 0.0382, 0.898], ["O", 0.0975, 0.6, 0.73], ["O", 0.7987, 0.211, 0.4886], ["O", 0.633, 0.2571, 0.8757], ["Sc", 0.9327, 0.6693, 0.9122], ["O", 0.024, 0.1371, 0.7837], ["O", 0.4205, 0.9922, 0.8239], ["O", 0.469, 0.7669, 0.6101], ["O", 0.8109, 0.6963, 0.8595], ["O", 0.2238, 0.0114, 0.7688], ["O", 0.5123, 0.2275, 0.7912], ["Sc", 0.9066, 0.6303, 0.7397], ["Sc", 0.404, 0.1039, 0.7769], ["Si", 0.4962, 0.0222, 0.7012], ["O", 0.9296, 0.593, 0.7979], ["Si", 0.1588, 0.7866, 0.6173], ["O", 0.9344, 0.9661, 0.833], ["O", 0.4465, 0.3566, 0.6777], ["O", 0.0624, 0.5787, 0.4669], ["O", 0.4122, 0.4175, 0.8574], ["Sc", 0.2167, 0.7827, 0.8623], ["O", 0.5243, 0.1107, 0.4772], ["Si", 0.9594, 0.1025, 0.8307], ["O", 0.7472, 0.3997, 0.5519], ["O", 0.6055, 0.0884, 0.6802], ["Si", 0.2571, 0.6732, 0.5394]]}, "structure_after_r2scan": {"lattice_angstrom": [[11.361, 0.0, 0.0], [0.0, 11.361, 0.0], [0.0, 0.0, 32.193]], "sites_fractional": [["Ge", 0.997, 0.0137, 0.4365], ["Ge", 0.1655, 0.2449, 0.4548], ["Ge", 0.9729, 0.4955, 0.4285], ["Ge", 0.2806, 0.788, 0.4436], ["Ge", 0.4563, 0.0182, 0.4354], ["Ge", 0.7838, 0.2711, 0.4364], ["Ge", 0.5253, 0.5148, 0.4483], ["Ge", 0.7223, 0.7362, 0.4509], ["Ge", 0.1194, 0.3747, 0.3958], ["Ge", 0.3386, 0.1522, 0.3941], ["Ge", 0.1224, 0.8739, 0.3993], ["Ge", 0.3861, 0.6335, 0.4033], ["Ge", 0.6199, 0.3729, 0.4002], ["Ge", 0.8802, 0.1317, 0.3905], ["Ge", 0.6154, 0.8898, 0.4039], ["Ge", 0.8536, 0.6406, 0.3955], ["Ge", 0.0045, 0.2538, 0.349], ["Ge", 0.2475, 0.9982, 0.3523], ["Ge", 0.9994, 0.7506, 0.3536], ["Ge", 0.258, 0.5038, 0.3563], ["Ge", 0.4956, 0.2451, 0.3534], ["Ge", 0.7476, 0.9978, 0.3539], ["Ge", 0.5054, 0.7541, 0.355], ["Ge", 0.7422, 0.4976, 0.3533], ["Ge", 0.125, 0.125, 0.3088], ["Ge", 0.375, 0.375, 0.3088], ["Ge", 0.125, 0.625, 0.3088], ["Ge", 0.375, 0.875, 0.3088], ["Ge", 0.625, 0.125, 0.3088], ["Ge", 0.875, 0.375, 0.3088], ["Ge", 0.625, 0.625, 0.3088], ["Ge", 0.875, 0.875, 0.3088], ["Ge", 0.0, 0.0, 0.2647], ["Ge", 0.25, 0.25, 0.2647], ["Ge", 0.0, 0.5, 0.2647], ["Ge", 0.25, 0.75, 0.2647], ["Ge", 0.5, 0.0, 0.2647], ["Ge", 0.75, 0.25, 0.2647], ["Ge", 0.5, 0.5, 0.2647], ["Ge", 0.75, 0.75, 0.2647], ["Ge", 0.125, 0.375, 0.2206], ["Ge", 0.375, 0.125, 0.2206], ["Ge", 0.125, 0.875, 0.2206], ["Ge", 0.375, 0.625, 0.2206], ["Ge", 0.625, 0.375, 0.2206], ["Ge", 0.875, 0.125, 0.2206], ["Ge", 0.625, 0.875, 0.2206], ["Ge", 0.875, 0.625, 0.2206], ["Ge", 0.0, 0.25, 0.1764], ["Ge", 0.25, 0.0, 0.1764], ["Ge", 0.0, 0.75, 0.1764], ["Ge", 0.25, 0.5, 0.1764], ["Ge", 0.5, 0.25, 0.1764], ["Ge", 0.75, 0.0, 0.1764], ["Ge", 0.5, 0.75, 0.1764], ["Ge", 0.75, 0.5, 0.1764], ["Ge", 0.125, 0.125, 0.1323], ["Ge", 0.375, 0.375, 0.1323], ["Ge", 0.125, 0.625, 0.1323], ["Ge", 0.375, 0.875, 0.1323], ["Ge", 0.625, 0.125, 0.1323], ["Ge", 0.875, 0.375, 0.1323], ["Ge", 0.625, 0.625, 0.1323], ["Ge", 0.875, 0.875, 0.1323], ["Ge", 0.999, 0.0032, 0.0867], ["Ge", 0.2512, 0.2483, 0.0865], ["Ge", 0.0023, 0.4957, 0.0895], ["Ge", 0.2454, 0.7496, 0.0893], ["Ge", 0.5027, 0.0003, 0.0893], ["Ge", 0.7505, 0.2516, 0.0856], ["Ge", 0.5012, 0.5, 0.0864], ["Ge", 0.7495, 0.7489, 0.0871], ["Ge", 0.124, 0.3751, 0.0424], ["Ge", 0.379, 0.1196, 0.0443], ["Ge", 0.1271, 0.878, 0.0446], ["Ge", 0.3652, 0.6216, 0.0452], ["Ge", 0.628, 0.3803, 0.0392], ["Ge", 0.875, 0.1249, 0.0392], ["Ge", 0.6249, 0.8786, 0.0435], ["Ge", 0.8793, 0.6194, 0.046], ["Ge", 0.987, 0.2691, 0.9962], ["Ge", 0.2757, 0.975, 0.0011], ["Ge", 0.0135, 0.7361, 0.0051], ["Ge", 0.2196, 0.524, 0.998], ["Ge", 0.5113, 0.2351, 0.0004], ["Ge", 0.7293, 0.0165, 0.9959], ["Ge", 0.4733, 0.768, 0.0073], ["Ge", 0.7831, 0.4848, 0.9963], ["O", 0.9103, 0.2752, 0.7118], ["O", 0.0498, 0.9079, 0.7298], ["O", 0.8256, 0.7114, 0.5785], ["O", 0.5304, 0.5601, 0.694], ["Si", 0.1312, 0.1505, 0.7641], ["Sc", 0.3907, 0.3254, 0.5219], ["O", 0.4733, 0.6718, 0.7635], ["O", 0.4831, 0.9806, 0.7493], ["O", 0.0641, 0.6866, 0.6301], ["O", 0.14, 0.5788, 0.5412], ["O", 0.2485, 0.3333, 0.5585], ["Si", 0.5267, 0.1046, 0.5263], ["O", 0.8703, 0.8119, 0.6876], ["Sc", 0.7821, 0.047, 0.5165], ["O", 0.685, 0.3597, 0.8106], ["O", 0.9878, 0.7416, 0.521], ["Sc", 0.9349, 0.8156, 0.8268], ["O", 0.9108, 0.5194, 0.5285], ["O", 0.2305, 0.4666, 0.9466], ["Sc", 0.1629, 0.1207, 0.9097], ["Si", 0.9054, 0.8911, 0.7279], ["O", 0.022, 0.7627, 0.8769], ["O", 0.6265, 0.7204, 0.9038], ["O", 0.2554, 0.9522, 0.8856], ["O", 0.663, 0.2802, 0.7351], ["O", 0.0791, 0.2856, 0.5021], ["Si", 0.1499, 0.5098, 0.9063], ["O", 0.4491, 0.2756, 0.9538], ["Sc", 0.278, 0.2502, 0.6763], ["Sc", 0.4189, 0.5809, 0.8234], ["Si", 0.6126, 0.6104, 0.936], ["Sc", 0.2513, 0.6349, 0.7436], ["O", 0.797, 0.1753, 0.5651], ["O", 0.365, 0.6334, 0.5529], ["O", 0.365, 0.1314, 0.7116], ["Si", 0.5871, 0.3293, 0.7754], ["O", 0.0276, 0.1784, 0.8656], ["O", 0.7057, 0.5921, 0.7506], ["Si", 0.4164, 0.5029, 0.6705], ["O", 0.047, 0.9171, 0.614], ["Si", 0.0209, 0.2435, 0.6833], ["Sc", 0.9543, 0.3318, 0.9025], ["O", 0.196, 0.7848, 0.5707], ["O", 0.2038, 0.0515, 0.9623], ["O", 0.4732, 0.4541, 0.4941], ["O", 0.6273, 0.1385, 0.9805], ["O", 0.5217, 0.4545, 0.7655], ["O", 0.808, 0.2124, 0.8966], ["O", 0.1088, 0.3524, 0.6692], ["Si", 0.373, 0.0348, 0.8746], ["O", 0.0084, 0.5238, 0.9175], ["O", 0.9921, 0.1503, 0.6475], ["O", 0.5734, 0.2365, 0.5429], ["Sc", 0.4618, 0.8448, 0.7952], ["Si", 0.0206, 0.6019, 0.5147], ["O", 0.6485, 0.6028, 0.4713], ["Sc", 0.983, 0.0736, 0.5947], ["Si", 0.6904, 0.2723, 0.5723], ["Sc", 0.649, 0.1053, 0.9153], ["O", 0.1345, 0.3929, 0.8757], ["O", 0.2684, 0.8124, 0.7487], ["O", 0.9086, 0.5683, 0.6732], ["Sc", 0.4741, 0.3512, 0.8996], ["Sc", 0.0848, 0.5415, 0.6716], ["Si", 0.5664, 0.5783, 0.7432], ["O", 0.3594, 0.7455, 0.8327], ["Sc", 0.7725, 0.5265, 0.8167], ["O", 0.8861, 0.9753, 0.4722], ["O", 0.3106, 0.1673, 0.8784], ["O", 0.5494, 0.6643, 0.9762], ["O", 0.427, 0.5326, 0.6218], ["O", 0.1192, 0.0957, 0.4575], ["Sc", 0.7261, 0.5797, 0.5389], ["Si", 0.133, 0.2587, 0.5493], ["O", 0.3933, 0.1233, 0.5462], ["O", 0.2261, 0.239, 0.7845], ["O", 0.1666, 0.1157, 0.5637], ["O", 0.7504, 0.5709, 0.9495], ["O", 0.2696, 0.5246, 0.7908], ["O", 0.5476, 0.4978, 0.9179], ["Si", 0.3012, 0.093, 0.584], ["O", 0.1226, 0.178, 0.7144], ["Sc", 0.5893, 0.2666, 0.6751], ["Sc", 0.2405, 0.3807, 0.8255], ["O", 0.9324, 0.7705, 0.9611], ["O", 0.0058, 0.2658, 0.5717], ["Si", 0.869, 0.7987, 0.5405], ["O", 0.5904, 0.6148, 0.5715], ["Sc", 0.8205, 0.1786, 0.7502], ["O", 0.2898, 0.5449, 0.6889], ["O", 0.6195, 0.0055, 0.5367], ["O", 0.1105, 0.8317, 0.8066], ["Si", 0.7441, 0.2858, 0.8562], ["Si", 0.462, 0.6382, 0.5897], ["Sc", 0.8896, 0.7097, 0.6391], ["O", 0.749, 0.9838, 0.9437], ["O", 0.8405, 0.0169, 0.7324], ["O", 0.214, 0.6173, 0.8837], ["O", 0.2429, 0.8166, 0.6484], ["O", 0.7658, 0.7614, 0.5057], ["O", 0.8794, 0.3739, 0.9739], ["O", 0.3764, 0.8664, 0.9803], ["O", 0.603, 0.5989, 0.8345], ["O", 0.4325, 0.9255, 0.6713], ["O", 0.6527, 0.2881, 0.6198], ["Si", 0.3688, 0.8662, 0.6324], ["Si", 0.6544, 0.7212, 0.8542], ["O", 0.6095, 0.8313, 0.828], ["O", 0.8825, 0.388, 0.4565], ["Si", 0.1559, 0.8871, 0.7628], ["O", 0.8155, 0.192, 0.8197], ["O", 0.2412, 0.7325, 0.4925], ["O", 0.308, 0.1736, 0.6249], ["O", 0.3781, 0.9018, 0.4606], ["Sc", 0.8945, 0.3321, 0.5235], ["O", 0.3038, 0.2643, 0.4767], ["O", 0.8763, 0.9357, 0.5548], ["O", 0.8256, 0.4076, 0.8635], ["O", 0.0461, 0.2361, 0.9465], ["O", 0.1305, 0.6466, 0.9858], ["O", 0.8798, 0.7972, 0.7657], ["O", 0.3382, 0.9614, 0.5962], ["O", 0.4947, 0.033, 0.9002], ["O", 0.085, 0.6177, 0.7251], ["O", 0.7887, 0.2111, 0.4875], ["O", 0.6103, 0.2576, 0.8753], ["Sc", 0.9123, 0.6735, 0.9122], ["O", 0.0002, 0.1492, 0.7844], ["O", 0.4019, 0.0001, 0.8257], ["O", 0.452, 0.7634, 0.6142], ["O", 0.8001, 0.6977, 0.8529], ["O", 0.2, 0.0255, 0.7713], ["O", 0.4907, 0.2367, 0.7893], ["Sc", 0.8913, 0.6311, 0.7364], ["Sc", 0.3799, 0.1131, 0.779], ["Si", 0.4683, 0.0303, 0.7022], ["O", 0.9151, 0.5527, 0.7879], ["Si", 0.1343, 0.8063, 0.6153], ["O", 0.9141, 0.984, 0.8364], ["O", 0.4262, 0.3581, 0.676], ["O", 0.0531, 0.5739, 0.4668], ["O", 0.3865, 0.4237, 0.8519], ["Sc", 0.2018, 0.7842, 0.863], ["O", 0.5121, 0.1123, 0.4763], ["Si", 0.9396, 0.1202, 0.8323], ["O", 0.7384, 0.3953, 0.5514], ["O", 0.5764, 0.1006, 0.6818], ["Si", 0.2387, 0.6836, 0.539]]}, "definitions": "The barrier for holes is the channel's valence edge less the insulator's, and that for electrons is the insulator's conduction edge less the channel's. By our own rule, the glass's valence edge passes over one filled level for every 20 anions, which in oxides usually puts it 0.2 to 0.7 eV under the highest, and with nitrogen can put it further. Its conduction edge passes over up to as many empty levels that are spread over fewer than ten atoms.", "run_times": ["r²SCAN and HSE06 on the channel's crystal in our DFT code (8 atoms): 44 s on 16 vCPUs (Intel Xeon).", "melt, quench and vibrations of the glass with PET-MAD, 6 runs (110 atoms): 1,724 to 2,504 s each on 4 vCPUs (AMD EPYC).", "r²SCAN relaxation of the glass in our DFT code, 6 runs (110 atoms): 144 to 370 s each on 16 vCPUs (AMD EPYC, Intel Xeon).", "levels of the glass in our DFT code, once with HSE06 and twice with dielectric-dependent PBE0, 6 runs (110 atoms): 204 to 1,012 s each on 16 vCPUs (AMD EPYC).", "melt and quench of the insulator on the channel with PET-MAD, 10 runs (236 atoms): 1,069 to 1,780 s each on 16 vCPUs (AMD EPYC).", "r²SCAN relaxation of the stack in our DFT code, 10 runs (236 atoms): 254 to 833 s each on 16 vCPUs (AMD EPYC, Intel Xeon)."]}